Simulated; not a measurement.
{"formula": "BaMgPt2Ga2", "space_group": "P-3m1", "property": "electric field gradients and quadrupole couplings", "method": {"name": "r²SCAN", "program": "dft", "known_error": "These runs use's own PAW data, which differ from the ground state's."}, "notes": ["The gradients are for atoms at rest. Vzz is the tensor's principal value of largest size. A coupling is the size of eQVzz/h, for the isotope's tabulated quadrupole moment Q (Stone, IAEA, INDC(NDS)-0833, 2021).", "Spin–orbit coupling is left out, which can move the gradients at and beside Pt. In our tests it moved some heavy elements' by next to nothing, and Bi's in Bi₂Se₃ by over half.", "We haven't compared a gradient at Pt with measurement, so the known error doesn't cover it."], "caution": "Some of these results are doubtful; see the notes after them.", "values": {"sites": {"Ba": {"Vzz_1e21_V_per_m2": -13.0, "asymmetry": 0.0, "isotope": "137Ba", "quadrupole_coupling_size_MHz": 74.4, "highest_NQR_line_MHz": 37.2}, "Mg": {"Vzz_1e21_V_per_m2": 1.05, "asymmetry": 0.0, "isotope": "25Mg", "quadrupole_coupling_size_MHz": 5.06, "highest_NQR_line_MHz": 1.52}, "Pt": {"Vzz_1e21_V_per_m2": 15.2, "asymmetry": 0.0, "Vzz_axis": "along c (towards a neighbouring Ga)"}, "Ga": {"Vzz_1e21_V_per_m2": 7.01, "asymmetry": 0.0, "isotope": "69Ga", "quadrupole_coupling_size_MHz": 29.0, "highest_NQR_line_MHz": 14.5}}}, "structure": {"cell": {"a": 4.415, "c": 7.636}, "sites": [["Ba", "1a", 0, 0, 0], ["Mg", "1b", 0, 0, 0.5], ["Pt", "2d", "1/3", "2/3", 0.3274], ["Ga", "2d", "1/3", "2/3", 0.6775]], "relaxed_in": "r²SCAN", "starting_structure": "a calculated one from the Alexandria database"}, "ground_state": {"method": "r²SCAN", "program": "dft", "energy_above_hull_meV_per_atom": 0, "magnetic_order": "none"}, "notes_on_the_results": {"notes": ["By Löwdin's projections in the DFT code, Pt's d orbitals hold 9.14 electrons, and dxy + dx²−y² − (dxz + dyz)/2 − dz² is −0.03, with z along the axis of Vzz. These counts move charge from anions to cations, so they compare only between sites with like neighbours, and to about 0.03 electron. A positive imbalance makes Vzz more positive, but uneven p orbitals, which aren't counted, often outweigh it.", "The gradient at Pt is what is left of large parts that cancel.", "At Ba, Mg and Ga, a coarser mesh of k-points may change the gradient by up to a quarter, or by 0.04 × 10²¹ V/m² where it is small."]}, "run_times": {"this_property": ["r²SCAN single point with electric field gradients (6 atoms, 3,600 k-points): 1.8 min on 4 vCPUs (Intel Xeon).", "r²SCAN single point with electric field gradients on a coarser k-mesh as a check (6 atoms, 1,944 k-points): 31 s on 4 vCPUs (Intel Xeon).", "r²SCAN single point (6 atoms, 847 k-points): 23 s on 4 vCPUs (AMD EPYC).", "Together these used 11 vCPU-minutes."]}}